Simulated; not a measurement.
{"formula": "C2H8Ag2ClN5O3S2", "space_group": "P-1", "property": "spin–orbit splittings at the band edges", "method": {"name": "r²SCAN with spin–orbit coupling", "program": "dft", "known_error": "In our tests on 11 semiconductors with no atom heavier than tellurium, r²SCAN's split-off energies were typically 5% under the measured ones (in Carrier and Wei, arXiv:cond-mat/0403409), while its gaps are usually too narrow, and its spin splittings have had only one test against measurement (Sakano et al., arXiv:1205.3005)."}, "notes": ["The bands, and so the gap, were made self-consistent with spin–orbit coupling, with no atom moved.", "The crystal has an inversion, which with time reversal keeps every level twofold, so no band's spins are split.", "Coordinates of k are in the reciprocal axes of the conventional cell.", "The remaining notes are on the crystal's structure and ground state.", "r²SCAN+rVV10 puts Cu's and Ag's filled d levels too high, so such a compound's gap is typically 0.6 to 1.1 eV too narrow, and can close."], "values": {"r²SCAN_gap_without_the_coupling_eV": 2.73, "r²SCAN_gap_with_the_coupling_eV": 2.71, "valence_top_at": "zone-boundary point k = (0, 0, 0.5)", "conduction_bottom_at": "Γ", "valence_spin_splitting_meV": 0, "valence_spin_splitting_coefficient_α_eV_Å": 0, "conduction_spin_splitting_meV": 0, "conduction_spin_splitting_coefficient_α_eV_Å": 0}, "structure": {"cell": {"a": 6.396, "b": 7.456, "c": 11.606, "alpha": 86.06, "beta": 84.53, "gamma": 78.13}, "sites": [["Ag", "2i", 0.0173, 0.1255, 0.3415], ["Ag", "2i", 0.4455, 0.8456, 0.432], ["C", "2i", 0.467, 0.5799, 0.6902], ["C", "2i", 0.4803, 0.0503, 0.1586], ["O", "2i", 0.0092, 0.6089, 0.1407], ["O", "2i", 0.0261, 0.7847, 0.9836], ["O", "2i", 0.3117, 0.602, 0.0383], ["N", "2i", 0.1138, 0.6652, 0.0547], ["N", "2i", 0.3121, 0.9899, 0.8278], ["N", "2i", 0.3238, 0.4284, 0.332], ["N", "2i", 0.3927, 0.5256, 0.7937], ["N", "2i", 0.4048, 0.1806, 0.0818], ["H", "2i", 0.2077, 0.9278, 0.8802], ["H", "2i", 0.2366, 0.5186, 0.8101], ["H", "2i", 0.2189, 0.4897, 0.2736], ["H", "2i", 0.2489, 0.2027, 0.0637], ["H", "2i", 0.2538, 0.0885, 0.7681], ["H", "2i", 0.2648, 0.393, 0.4126], ["H", "2i", 0.4964, 0.4757, 0.8551], ["H", "2i", 0.506, 0.2547, 0.0366], ["S", "2i", 0.2902, 0.6524, 0.5842], ["S", "2i", 0.3078, 0.9243, 0.2373], ["Cl", "2i", 0.1507, 0.183, 0.5691]], "relaxed_in": "r²SCAN+rVV10", "starting_structure": "a measured one from the Crystallography Open Database"}, "ground_state": {"method": "r²SCAN+rVV10", "program": "dft", "energy_above_hull_meV_per_atom": 242, "magnetic_order": "none"}, "notes_on_the_results": {"notes": ["Without the coupling, neither edge is a threefold level that lies clear of the other bands, so no split-off energy is given."]}, "run_times": {"this_property": ["r²SCAN single point, 2 runs (46 atoms): 10 s (18 k-points) and 21 s (80 k-points) on 16 vCPUs (AMD EPYC).", "r²SCAN single point with band energies, 2 runs (46 atoms, 18 k-points): 15 s (bands at 36 k-points) and 26 s (bands at 103 k-points) on 16 vCPUs (AMD EPYC).", "r²SCAN+SOC single point with band energies (46 atoms, 18 k-points, with a search for the band edges over many further k-points): 38 s on 16 vCPUs (AMD EPYC).", "Together these used 29 vCPU-minutes."]}}